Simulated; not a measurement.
{"material": "amorphous Ge₄₄Sb₁₉Se₃₇", "family": "selector and phase-change alloys", "design": {"base": "Ge", "second": "Sb", "second_percent": 19, "third": "Se", "third_percent": 37, "fourth": null, "fourth_percent": 0}, "nominal_atomic_percent": {"Ge": 44.0, "Sb": 19.0, "Se": 37.0}, "method": "One cell of this glass, which learned potentials quenched from the melt and DFT then relaxed. One cell's values scatter about the glass's. The melts were cooled under a load, which was chosen to bring six trial glasses near their measured densities. So fast a quench leaves more disorder than a real glass has, and the composition may really crystallise or unmix. VASP then calculated the cells in r²SCAN+rVV10 at one k-point, without spin. A cell counts as relaxed if no force is over 0.15 eV/Å. A learned potential proposes how the ions follow a strain or a field, and directions in which it slides are pinned. That can leave one cell's modulus a fifth too high. The moduli are Voigt's averages, an upper bound. Neighbours are counted within 0.4 Å of the sum of their covalent radii but not across four-membered rings, and their means are over the atoms. The mean bond length averages each kind of bond's median. The formation energy is from the elements' crystals and molecules, whose runs had their own cutoff and k-meshes, with no correction. The electrons' responses are plain r²SCAN's. The spectrum is of independent electrons on a finer mesh, with the empty bands raised by HSE06's shift. Tauc's line is fitted where α is 100,000 to 400,000 per cm. The index is at 1550 nm, from that spectrum alone. The index leaves out the defects' absorption, below the Tauc gap or under 0.25 eV in r²SCAN. A nearly gapless cell's index can be a fifth from the others'.", "check_against_measurements": {"summary": "Against measurements on chalcogenide films and glasses, this method's mean error, and its root-mean-square error in a change, were: density 3% low and 4% (32 cases, and 1 with no value); Young's modulus 14% low and 20% (32 cases); index 7% high and 11% (18 cases); dielectric constant κ 4% high and 24% (8 cases, and 2 with no value); Tauc gap 22% low and 29% (27 cases). Over amorphous materials of all sorts, they were 1% high and 2% for 50 bond lengths, and 1% high and 13% for 53 coordination numbers. Between like materials the Tauc gap did no better than predicting no change. There were too few cases to judge dielectric constant κ. No formation energy or thermal conductivity was compared.", "properties": {"density": {"bar": "met", "least_change_taken_as_resolved": "10%"}, "Young's modulus": {"bar": "missed, with an error in a change of 20%, against a bar of 13% and 44% for predicting no change", "least_change_taken_as_resolved": "22%"}, "refractive index": {"bar": "missed, with an error in a change of 11%, against a bar of 3.5% and 22% for predicting no change", "least_change_taken_as_resolved": "13%"}, "mean bond length": {"bar": "missed, with an error in a change of 2.7% among films, against a bar of 2% and 22% for predicting no change", "least_change_taken_as_resolved": "4%"}, "mean coordination number": {"bar": "missed, with an error in a change of 13% (15% among films), against a bar of 10% and 69% for predicting no change", "least_change_taken_as_resolved": "17%"}}, "failed": {"Tauc gap, between like materials": "an error in a change of 29%, against a bar of 9% and 24% for predicting no change"}}, "atoms_in_the_cell": {"Ge": 45, "Sb": 20, "Se": 38}, "density_g_per_cm3": 5.185, "youngs_modulus_gpa": 34.011, "mean_coordination": 3.087, "mean_bond_length_angstrom": 2.547, "formation_energy_ev_per_atom": -0.042, "refractive_index": 4.322, "tauc_gap_ev": 0.607, "bulk_modulus_gpa": 27.302, "shear_modulus_gpa": 13.158, "hse06_gap_between_levels_at_gamma_ev": 0.627, "failures": ["It gave no response to a field. Its gap in r²SCAN is under 0.25 eV, which is too narrow for a finite field."], "structure_from_the_learned_potential": {"cubic_cell_side_angstrom": 14.079, "positions_angstrom": {"Ge": [[6.468, 8.469, 3.981], [10.379, 5.773, 9.335], [13.35, 7.588, 6.593], [13.982, 1.083, 3.977], [13.78, 12.008, 8.745], [9.926, 11.192, 12.624], [12.792, 5.205, 6.174], [1.818, 9.37, 9.494], [12.527, 6.408, 10.389], [9.269, 12.716, 1.466], [13.037, 3.939, 13.297], [3.942, 8.081, 10.121], [10.99, 0.552, 6.76], [9.856, 1.918, 5.029], [14.023, 11.15, 4.836], [3.497, 12.11, 6.833], [2.118, 5.047, 10.539], [8.03, 11.789, 11.156], [6.253, 6.019, 4.089], [5.259, 3.207, 6.773], [8.498, 13.447, 9.298], [2.915, 13.009, 9.853], [0.622, 3.994, 7.24], [4.149, 5.696, 2.865], [5.103, 1.441, 10.571], [11.709, 7.586, 12.406], [4.348, 12.272, 0.678], [11.198, 0.978, 12.081], [2.058, 5.496, 4.161], [0.313, 4.906, 2.545], [7.855, 0.828, 4.029], [12.605, 11.791, 2.815], [6.842, 7.313, 8.343], [13.81, 4.299, 10.936], [12.136, 6.02, 0.211], [12.22, 4.779, 3.771], [9.981, 7.547, 5.163], [12.979, 8.272, 2.933], [11.401, 2.138, 8.57], [6.402, 5.726, 10.413], [13.694, 8.123, 9.025], [10.994, 4.303, 7.535], [10.456, 5.607, 2.146], [6.641, 9.666, 7.112], [1.592, 12.944, 1.74]], "Sb": [[5.013, 11.573, 8.993], [4.624, 13.461, 4.654], [4.56, 3.919, 9.626], [9.028, 7.578, 12.238], [4.289, 3.368, 1.56], [5.375, 6.065, 12.947], [8.795, 4.852, 11.266], [5.634, 12.547, 12.263], [7.288, 9.259, 10.577], [1.777, 7.782, 5.616], [0.746, 2.85, 0.865], [13.95, 2.09, 9.36], [5.883, 9.109, 1.443], [12.436, 10.161, 12.187], [8.882, 4.203, 6.002], [6.073, 0.106, 8.319], [6.714, 3.681, 0.062], [9.391, 1.715, 10.288], [7.599, 6.866, 0.512], [7.924, 4.248, 2.797]], "Se": [[10.818, 13.185, 13.696], [12.587, 10.075, 1.189], [1.735, 5.944, 8.269], [5.633, 5.683, 6.41], [13.075, 13.871, 5.907], [2.674, 4.018, 13.689], [13.426, 13.799, 1.628], [13.339, 0.297, 11.555], [8.752, 10.554, 0.577], [11.591, 2.393, 3.42], [5.227, 11.665, 2.83], [4.83, 9.299, 5.523], [6.109, 2.48, 4.112], [2.257, 14.008, 7.784], [1.214, 11.449, 10.774], [11.024, 2.726, 13.667], [2.216, 11.066, 0.466], [7.165, 13.086, 5.376], [2.184, 3.462, 5.439], [1.691, 12.9, 4.126], [10.009, 12.617, 7.621], [9.314, 7.68, 8.354], [2.352, 7.09, 11.739], [0.168, 6.845, 1.063], [8.334, 9.477, 5.133], [6.486, 0.987, 12.501], [7.569, 2.818, 7.768], [11.837, 9.191, 5.674], [7.701, 0.388, 1.644], [12.133, 10.052, 9.451], [3.735, 7.646, 1.531], [1.204, 9.322, 3.568], [2.93, 0.731, 11.376], [3.292, 0.334, 1.071], [5.097, 9.339, 11.999], [1.466, 10.542, 7.308], [10.03, 7.897, 2.671], [10.419, 12.543, 3.503]]}}, "structure_relaxed_by_dft": {"cubic_cell_side_angstrom": 14.074, "positions_angstrom": {"Ge": [[6.397, 8.526, 3.941], [10.414, 5.798, 9.331], [13.329, 7.545, 6.57], [13.915, 1.105, 4.023], [13.753, 11.97, 8.772], [9.892, 10.746, 12.696], [12.782, 5.165, 6.186], [1.875, 9.396, 9.438], [12.596, 6.374, 10.353], [9.305, 12.739, 1.458], [13.044, 3.871, 13.279], [3.936, 8.035, 10.082], [10.93, 0.502, 6.83], [9.847, 1.907, 5.098], [13.98, 11.094, 4.901], [3.489, 12.193, 6.717], [2.134, 4.993, 10.508], [8.048, 11.808, 11.33], [6.268, 6.069, 4.096], [5.254, 3.253, 6.838], [8.418, 13.399, 9.374], [2.817, 13.109, 9.668], [0.635, 3.944, 7.246], [4.189, 5.619, 2.87], [5.164, 1.437, 10.51], [11.877, 7.616, 12.344], [4.193, 12.159, 0.605], [11.123, 0.81, 12.22], [2.078, 5.459, 4.149], [0.328, 4.843, 2.54], [7.892, 0.873, 4.019], [12.565, 11.737, 2.878], [6.89, 7.446, 8.433], [13.813, 4.226, 10.917], [12.183, 6.012, 0.129], [12.207, 4.807, 3.751], [9.966, 7.561, 5.021], [13.057, 8.21, 2.908], [11.303, 2.11, 8.651], [6.448, 5.75, 10.438], [13.798, 8.059, 8.969], [10.957, 4.277, 7.552], [10.496, 5.65, 2.048], [6.756, 9.818, 7.021], [1.483, 12.944, 1.764]], "Sb": [[4.989, 11.725, 9.014], [4.666, 13.608, 4.556], [4.603, 3.923, 9.65], [9.127, 7.797, 12.221], [4.299, 3.248, 1.619], [5.41, 5.957, 12.998], [8.849, 4.99, 11.314], [5.511, 12.456, 12.172], [7.197, 9.327, 10.564], [1.758, 7.716, 5.613], [0.789, 2.817, 0.837], [13.856, 1.983, 9.417], [5.741, 9.137, 1.411], [12.709, 10.118, 12.163], [8.834, 4.191, 6.02], [6.096, 0.192, 8.224], [6.74, 3.655, 0.189], [9.328, 1.655, 10.409], [7.603, 7.038, 0.508], [8.04, 4.4, 2.779]], "Se": [[10.915, 12.896, 13.721], [12.645, 10.061, 1.204], [1.804, 5.932, 8.267], [5.64, 5.736, 6.413], [13.017, 13.867, 5.953], [2.718, 4.06, 13.72], [13.294, 13.804, 1.746], [13.319, 0.287, 11.57], [8.377, 10.732, 0.683], [11.547, 2.41, 3.454], [5.195, 11.797, 2.792], [4.852, 9.425, 5.566], [6.102, 2.461, 4.118], [2.237, 0.054, 7.594], [1.253, 11.443, 10.759], [11.001, 2.682, 13.708], [2.03, 10.974, 0.575], [7.17, 13.088, 5.313], [2.216, 3.432, 5.444], [1.679, 12.934, 4.142], [9.942, 12.559, 7.713], [9.354, 7.699, 8.3], [2.411, 7.005, 11.741], [0.23, 6.772, 1.03], [8.338, 9.512, 4.996], [6.45, 0.864, 12.482], [7.572, 2.996, 7.958], [11.836, 9.205, 5.69], [7.942, 0.574, 1.631], [12.215, 9.994, 9.498], [3.701, 7.515, 1.457], [1.229, 9.306, 3.586], [2.94, 0.818, 11.222], [3.129, 0.26, 0.85], [4.989, 9.347, 11.965], [1.466, 10.564, 7.298], [10.048, 7.958, 2.538], [10.367, 12.423, 3.544]]}}, "run_times": ["melt and quench on a learned NEP in LAMMPS, and an anneal on PET-MAD-S 1.6, 6 runs (97 to 103 atoms): 822 to 1,546 s each on 4 vCPUs (AMD EPYC, Intel Xeon).", "r²SCAN+rVV10 relaxation in VASP, 6 runs (97 to 103 atoms): 530 to 1,042 s each on 16 vCPUs (AMD EPYC, Intel Xeon).", "r²SCAN response to a field in VASP, with no result, 3 runs: 70 to 5,368 s each on 16 vCPUs (AMD EPYC, Intel Xeon).", "r²SCAN+rVV10 elastic constants in VASP, 5 runs (97 to 103 atoms): 840 to 1,307 s each on 16 vCPUs (AMD EPYC, Intel Xeon).", "HSE06 levels in VASP, 4 runs (97 to 103 atoms): 206 to 257 s each on 16 vCPUs (AMD EPYC).", "r²SCAN optical spectrum in VASP, 4 runs (97 to 103 atoms): 292 to 614 s each on 16 vCPUs (AMD EPYC, Intel Xeon).", "r²SCAN response to a field in VASP (103 atoms): 1,457 s on 16 vCPUs (Intel Xeon).", "r²SCAN+rVV10 force constants in VASP (103 atoms): 703 s on 16 vCPUs (AMD EPYC).", "r²SCAN+rVV10 elastic constants in VASP, with no result: 267 s on 16 vCPUs (AMD EPYC)."]}